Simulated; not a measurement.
{"title": "A matched pair for the selective deposition of TiN: TiBr₄, with BuSH as the inhibitor, on Cu(111) and on SiOCH", "precursor": "TiBr₄ [titanium tetrabromide]", "inhibitor": "BuSH [butanethiol]", "co-reactant": "NH₃ [ammonia]", "series": ["Selective deposition: each precursor, after BuSH [butanethiol], on two surfaces. The first is bare Cu(111), and the second is methylated amorphous SiO₂ (a model of SiOCH), with 2.8 Si–CH₃ and 1.4 OH per nm²"], "method": "Plane-wave PAW DFT, on periodic slabs. Learned potentials quenched any glass and proposed the poses and paths, and r²SCAN+rVV10 refined the lowest, so it gives the structures, bond lengths and charges. The other functionals' energies are single points on those structures, with hybrids only where the slab has a gap. A lower pose or path may exist, and only a few sorts of first reaction were searched. On a layer those were up to three sorts at what is left of the surface, and one attack on the inhibitor.", "known_errors": "Such calculations failed our test of whether they predict a measured selectivity. A kinetic rule, which we fixed beforehand, turned their energies into a call of growth on one surface, on the other, or with no selectivity. It was right for 22 of 50 published cases (44%), where always saying “no selectivity” is right for 25. Of the 25 selective cases it got 6 and had 3 backwards, and it called 9 of the other 25 selective. Where all the functionals agreed it was right for 19 of 38. On 24 further cases it got 11, as does that same guess. This tests the slabs, the energies and that rule together, and says nothing of any one energy's accuracy. The simpler comparisons of rates that are given here weren't tested themselves, and neither they nor the methods' agreement should be read as a forecast of whether or where a film grows. Each surface is one small, ideal patch, which is taken to stay as it is. A rate is that of the most reactive site that was found, however scarce, so a face with few such sites can seem as reactive as one with many. Steps, grain boundaries, dirt, later reactions, the precursor's decomposition in the gas and the growth of nuclei are left out, so a ratio of first steps' rates isn't a film's selectivity. This method's transition states missed our check against measurements: r²SCAN+rVV10 put 18 of 19, mostly of small molecules on silicon and metals, lower against the gas than experiments do, and was off by 0.38 eV on average (76% of their mean size, or 3.7 decades in a rate at 250 °C), and rev-vdW-DF2 by 0.30 eV (59%). A second check judged r²SCAN+rVV10's mean errors by pass marks that we fixed beforehand. Its measurements are mostly of small molecules, and its desorptions mostly of weakly bound ones, near 200 K. The 55 free-energy barriers to desorption from metals were 22% off, mostly too high, which passes, but is no better than guessing one value for all (rev-vdW-DF2 was 30% off, mostly too low, and misses). Without Au and Ag r²SCAN+rVV10's error is 32%, which would miss. The 31 on bare oxides and graphite were 18% off, which passes (rev-vdW-DF2 was 29% off, and misses). The 20 prefactors of desorption were 1.5 decades off, mostly too high, which only just passes, but is no better than guessing one value for all. The 16 free-energy barriers to a first reaction on metals were 26% off, mostly too low, which misses (rev-vdW-DF2 was 26% off, mostly too low, and misses). The 14 free-energy barriers to a layer's decomposition on metals were 51% off, mostly too high, which misses, and is no better than guessing one value for all (rev-vdW-DF2 was 50% off, and misses). The worst was four times too high, in a perfect layer that left its fragments no free site, and 3 more layers gave no value. The 10 chances that a precursor reacts at a collision were 4.2 decades off, too high in 8, which misses, and is no better than guessing one value for all (rev-vdW-DF2 was 4.0 decades off, too high in 8, and misses). About half of those references are our estimates from the dose that saturates a face, whereas the calculation is for its best site. The 12 chances that H₂ or CH₄ reacts at a collision with a metal were 1.6 decades off, too high in 12, which passes (rev-vdW-DF2 was 1.0 decades off, too high in 10, and passes). The 43 full layers' densities were 27% off, which misses. On metals the outcome was right for 42 of 43 molecules that react on heating, and 18 of 27 that leave whole, which misses. Another 5 of its slowest cases hadn't ended. No rate was checked for a precursor of Mo, Ru or Hf, on a native oxide, or for any precursor on a layer. The SiOCH slab may not be in its lowest form. ", "definitions": "Energies are electronic ones, in eV, with no zero-point term. A binding energy, a top and a reaction energy count from the surface and the molecule apart, and are negative where they lie lower. A reaction's top is its highest saddle, or what stands in for one, and its products may lie higher still. Its barrier is that top above the whole molecule's bound state, as it's given. No barrier was searched between that state and the gas or a path's start, so the desorption barrier is taken as the binding's size. A reaction's values are those of the site where its path was followed, and its product may lie lower at another. A table of the fastest reaction's rates takes each method's own fastest at each temperature. But on a layer each reaction's way in from the gas was followed too, and gives the top where it's the harder step. A layer's loss counts from the intact layer, with any co-reactant apart. It's that of one of the better-held molecules, so a weaker one may go sooner, and the last ones later. A method that has no value for it is given r²SCAN+rVV10's in the fates. Those and the uptakes are a freshly dosed layer's, before any co-reactant. A star marks what is bound to the surface, and ·H a molecule or ligand that has taken up a hydrogen.", "rates": {"about": "Rates are by transition-state theory, from each named method's energies on r²SCAN+rVV10's structures, with a value for each temperature. The spread is the range of the methods' logarithms. rev-vdW-DF2 and optB88-vdW are close kin, so their agreement shows little. Gases are ideal, with their translation, rigid rotation, symmetry number and spin. Calculated vibrations are r²SCAN+rVV10's harmonic ones, of the whole molecule and of the surface's light atoms that it engages. A small imaginary one counts as real, and any under 50 cm⁻¹ is raised to that. Vibrations from the clean face are r²SCAN+rVV10's harmonic ones for the same sort of state without the inhibitor, so they leave out any entropy that crowding takes. Estimated vibrations come from a rule of ours, which turns a gas's rigid motions into soft vibrations and is fitted to calculated ones, so their prefactors are only typical ones. On 919 calculated states, most of them outside that fit, it misses the free energy's thermal part by 12% on average (about 13-fold in a rate at 280 °C), and by far more with bulky ligands, so it's shifted to match a like calculated state where there is one. Every site is taken to cover 0.2 nm², to match the calculated one, to ignore its neighbours and to trap each molecule that strikes it while it's empty. Desorption follows from that by detailed balance. “At once” marks a constant over kT/h, about 10¹³ s⁻¹, where this theory fails and no spread is given. A reaction's rate is how fast an unreacted site is converted for good, if that were its only reaction. A product can fall back until its by-product leaves, or until a further step uses it up, which is assumed to take a second. Only the time that a site spends unreacted is counted, so a rate can exceed that step's. A layer's group that leaves as a molecule counts as lost only once it's in the gas. An H atom that splits off an arriving molecule on a metal is assumed not to return. The rate includes the wait for a molecule, so it can't exceed the collisions, and methods that all reach that limit may still differ on the barrier. Tunnelling, other conformers and a weakly bound molecule's free gliding are left out, so the spread isn't the whole error. These are single steps on an ideal face, and not rates of growth.", "celsius": [250, 400, 550], "pressures_Pa": {"precursor": 10, "inhibitor": 100, "co-reactant": 100}}, "surfaces": {"Cu(111)": {"is": "bare Cu(111)", "work_function_eV": {"r²SCAN+rVV10": 4.93}}, "SiOCH": {"is": "methylated amorphous SiO₂ (a model of SiOCH), with 2.8 Si–CH₃ and 1.4 OH per nm²", "note": "This is one patch of 1.5 nm² of one glass, whose sites differ from each other and from other patches'. It has strained small rings, and hollows about 5 Å deep. Its methyls are all on top, where a real low-k film also has them inside, and often pores.", "slab's_band_edges_from_the_vacuum_eV": {"r²SCAN+rVV10": {"highest_filled": -7.73, "lowest_empty": -1.43}, "HSE06-D3(BJ)": {"highest_filled": -8.57, "lowest_empty": -1.24}}}}, "precursor_on_the_clean_surfaces": {"Cu(111)": {"cell": "0.88 nm², 64 atoms before the gas, 4×4 k-points and 510 eV", "whole_molecule": {"held_by": "1 bond between its Ti and the face's Cu and 6 bonds between its Br and the face's Cu", "shortest_distances_Å": {"its Ti to the face's Cu": 2.32, "its Br to the face's Cu": 2.55}, "its_most_stretched_bond": "Ti–Br, by 11%", "bader_charge_of_the_bound_molecule_e": -0.5, "binding_energy_eV": {"r²SCAN+rVV10": -1.97, "rev-vdW-DF2": -1.31, "optB88-vdW": -1.33, "spread": "0.66 eV (34%)"}, "vibrations": "calculated", "desorption": {"log10_prefactor_per_second_at_400_C": 16.6, "log10_rate_constant_per_second": {"r²SCAN+rVV10": [-1.0, 3.0, 5.4], "rev-vdW-DF2": [5.3, 7.8, 9.4], "optB88-vdW": [5.1, 7.7, 9.3], "spread": [6.3, 4.8, 4.0]}}}, "fastest_reaction_by_r²SCAN+rVV10_at_400_C": {"equation": "TiBr₄ → TiBr₃* + Br*", "doubts": ["Some of these results are doubtful; see the notes after them."], "sort": "scission of its Ti–Br bond", "lengths_at_its_top_Å": {"Ti–Br, parting": 3.02}, "bader_charge_of_the_gas's_atoms_at_its_end_e": -0.39, "reaction_energy_eV": {"r²SCAN+rVV10": -1.98, "rev-vdW-DF2": -1.34, "optB88-vdW": -1.38, "spread": "0.64 eV (32%)"}, "vibrations": "calculated", "log10_prefactor_per_second_at_400_C": 12.6, "notes_on_the_results": {"doubts": ["By r²SCAN+rVV10 at 400 °C its product mostly falls back, so its rate rests on the assumed further step, and would be higher if that is quicker, as when its parts move apart on the metal or one of them desorbs.", "A path with a saddle 0.15 eV lower was passed over, for its poorer product or its other stages."]}}}, "SiOCH": {"cell": "1.45 nm², 109 atoms before the gas, 1×1 k-points and 540 eV", "whole_molecule": {"held_by": "1 bond between its Ti and the face's O and 1 hydrogen bond between its Br and the face's H", "shortest_distances_Å": {"its Ti to the face's O": 2.3, "its Br to the face's H": 2.41}, "its_most_stretched_bond": "Ti–Br, by 4%", "bader_charge_of_the_bound_molecule_e": 0.01, "binding_energy_eV": {"r²SCAN+rVV10": -0.57, "rev-vdW-DF2": -0.42, "optB88-vdW": -0.64, "HSE06-D3(BJ)": -0.76, "ωB97M-V": -0.63, "spread": "0.34 eV (60%)"}, "vibrations": "calculated", "desorption": {"log10_rate_constant_per_second": {"r²SCAN+rVV10": [13.0, "at once", "at once"], "rev-vdW-DF2": ["at once", "at once", "at once"], "optB88-vdW": [12.3, "at once", "at once"], "HSE06-D3(BJ)": [11.2, 12.6, "at once"], "ωB97M-V": [12.5, "at once", "at once"]}}}, "fastest_reaction_by_r²SCAN+rVV10_at_400_C": {"equation": "O–H* + TiBr₄ → O–TiBr₃* + HBr", "sort": "exchange of its Br with the face's O–H", "lengths_at_its_top_Å": {"O–H, parting": 1.28, "H–Br, forming": 1.62, "Ti–O, forming": 1.9}, "reaction_energy_with_the_by_product_in_the_gas_eV": {"r²SCAN+rVV10": -0.19, "rev-vdW-DF2": -0.17, "optB88-vdW": -0.3, "HSE06-D3(BJ)": -0.38, "ωB97M-V": -0.34, "spread": "0.21 eV (111%)"}, "the_same_with_the_product_settled_to_a_lower_form_which_the_rates_do_not_use_eV": {"r²SCAN+rVV10": -0.29, "rev-vdW-DF2": -0.27, "optB88-vdW": -0.43, "HSE06-D3(BJ)": -0.52, "ωB97M-V": -0.45, "spread": "0.25 eV (86%)"}, "desorption_barrier_of_the_by_product_eV": {"r²SCAN+rVV10": 0.31, "rev-vdW-DF2": 0.29, "optB88-vdW": 0.4, "HSE06-D3(BJ)": 0.39, "ωB97M-V": 0.33, "spread": "0.11 eV (35%)"}, "vibrations": "calculated", "log10_prefactor_per_second_at_400_C": 12.9}}}, "inhibitor_on_the_clean_surfaces": {"Cu(111)": {"cell": "0.88 nm², 64 atoms before the gas, 4×4 k-points and 510 eV", "whole_molecule": {"held_by": "1 bond between its S and the face's Cu", "shortest_distances_Å": {"its S to the face's Cu": 2.34}, "bader_charge_of_the_bound_molecule_e": 0.05, "binding_energy_eV": {"r²SCAN+rVV10": -1.14, "rev-vdW-DF2": -0.9, "optB88-vdW": -1.0, "spread": "0.24 eV (21%)"}, "vibrations": "calculated", "desorption": {"log10_prefactor_per_second_at_400_C": 17.0, "log10_rate_constant_per_second": {"r²SCAN+rVV10": [7.0, 9.3, 10.7], "rev-vdW-DF2": [9.3, 11.1, 12.1], "optB88-vdW": [8.4, 10.4, 11.6], "spread": [2.3, 1.8, 1.4]}}}, "fastest_reaction_by_r²SCAN+rVV10_at_400_C": {"equation": "BuSH → SBu* + H*, by S–H scission", "doubts": ["Some of these results are doubtful; see the notes after them."], "sort": "scission of its S–H bond", "lengths_at_its_top_Å": {"S–H, parting": 1.67}, "bader_charge_of_the_gas's_atoms_at_its_end_e": -0.68, "reaction_energy_eV": {"r²SCAN+rVV10": -1.89, "rev-vdW-DF2": -1.42, "optB88-vdW": -1.44, "spread": "0.47 eV (25%)"}, "vibrations": "calculated", "log10_prefactor_per_second_at_400_C": 13.2, "notes_on_the_results": {"doubts": ["By r²SCAN+rVV10 at 400 °C its H could return within a second, so its rate holds only if that H is carried off.", "Its reaction energy is that of a lower form of the product, to which no way was calculated."]}}, "other_reactions": [{"equation": "BuSH → SH* + C₄H₉*", "doubts": ["Some of these results are doubtful; see the notes after them."], "r²SCAN+rVV10": {"reaction_energy_eV": -1.34}, "notes_on_the_results": {"doubts": ["At 400 °C its product mostly falls back.", "Its reaction energy is that of a lower form of the product, to which no way was calculated."]}}]}, "SiOCH": {"cell": "1.45 nm², 109 atoms before the gas, 1×1 k-points and 540 eV", "whole_molecule": {"held_by": "1 hydrogen bond between its S and the face's H and 1 hydrogen bond between its H and the face's O", "shortest_distances_Å": {"its S to the face's H": 2.22, "its H to the face's O": 2.27}, "bader_charge_of_the_bound_molecule_e": 0.06, "binding_energy_eV": {"r²SCAN+rVV10": -0.76, "rev-vdW-DF2": -0.75, "optB88-vdW": -0.96, "HSE06-D3(BJ)": -0.87, "ωB97M-V": -0.77, "spread": "0.21 eV (28%)"}, "vibrations": "calculated", "desorption": {"log10_prefactor_per_second_at_400_C": 16.7, "log10_rate_constant_per_second": {"r²SCAN+rVV10": [10.8, 12.1, 12.9], "rev-vdW-DF2": [10.8, 12.2, 13.0], "optB88-vdW": [8.8, 10.5, 11.6], "HSE06-D3(BJ)": [9.6, 11.2, 12.2], "ωB97M-V": [10.6, 12.0, 12.8], "spread": [2.0, 1.7, 1.4]}}}, "fastest_reaction_by_r²SCAN+rVV10_at_400_C": {"equation": "OH* + BuSH → SBu* + H₂O", "sort": "condensation of its S–H with the face's O–H group", "lengths_at_its_top_Å": {"S–H, parting": 1.76, "Si–O, parting": 1.8, "H–O, forming": 1.11, "Si–S, forming": 2.4}, "reaction_energy_with_the_by_product_in_the_gas_eV": {"r²SCAN+rVV10": 0.29, "rev-vdW-DF2": 0.25, "optB88-vdW": 0.14, "HSE06-D3(BJ)": 0.13, "ωB97M-V": 0.24, "spread": "0.16 eV (55%)"}, "desorption_barrier_of_the_by_product_eV": {"r²SCAN+rVV10": 0.32, "rev-vdW-DF2": 0.26, "optB88-vdW": 0.31, "HSE06-D3(BJ)": 0.26, "ωB97M-V": 0.28, "spread": "0.06 eV (19%)"}, "vibrations": "calculated and estimated", "log10_prefactor_per_second_at_400_C": 11.5}, "other_reactions": [{"equation": "BuSH → SBu* + H*, by S–H scission, opening one of the face's Si–O bonds", "r²SCAN+rVV10": {"reaction_energy_eV": -0.4}, "notes_on_the_results": {"doubts": ["At 400 °C its product mostly falls back."]}}]}}, "inhibitor_layers": {"Cu(111)": {"form": "a layer of C₄H₉S from BuSH, held by S–Cu bonds (BuSH → C₄H₉S* + ½ H₂)", "molecules_in_the_cell": 9, "molecules_per_nm2": 6.1, "height_Å": 7.9, "bonds_to_the_face": {"S–Cu": {"for_each_molecule": 3.0, "mean_Å": 2.31}}, "share_of_the_face_hidden_from_above": 0.97, "widest_opening_from_above_Å": 0.4, "widest_opening_with_one_missing_Å": 2.2, "energy_of_adding_the_first_eV": {"r²SCAN+rVV10": -1.59, "rev-vdW-DF2": -1.2, "optB88-vdW": -1.23, "spread": "0.39 eV (25%)"}, "loss_by_heat": {"equation": "C₄H₉S* → C₄H₉* + S*", "doubts": ["Some of these results are doubtful; see the notes after them."], "reaction_energy_eV": {"r²SCAN+rVV10": 1.39, "rev-vdW-DF2": 1.29, "optB88-vdW": 1.25, "spread": "0.14 eV (10%)"}, "vibrations": "calculated and estimated", "log10_rate_of_crossing_its_top_per_molecule_per_second": {"r²SCAN+rVV10": [-1.6, 1.6, 3.7], "rev-vdW-DF2": [-0.5, 2.5, 4.4], "optB88-vdW": [-0.3, 2.7, 4.6], "spread": [1.3, 1.1, 0.9]}, "notes_on_the_results": {"doubts": ["By r²SCAN+rVV10 at 400 °C its product mostly falls back, so its rate of crossing is an upper limit on its decomposing by this path.", "In C₄H₉S* → C₄H₉* + S* nothing was followed to the gas. Its products lie where the path ended, which may be far above their lowest places. So the molecule may decompose nearly as fast as it crosses that top."]}}, "loss_by_NH₃": {"equation": "C₄H₉S* + NH₃ → BuSH + NH₂*", "doubts": ["Some of these results are doubtful; see the notes after them."], "reaction_energy_with_the_by_product_in_the_gas_eV": {"r²SCAN+rVV10": 2.44, "rev-vdW-DF2": 2.21, "optB88-vdW": 2.37, "spread": "0.23 eV (9%)"}, "vibrations": "calculated", "log10_rate_per_molecule_per_second": {"r²SCAN+rVV10": [-15.4, -10.5, -7.8], "rev-vdW-DF2": [-13.3, -9.6, -7.5], "optB88-vdW": [-14.7, -10.0, -7.4], "spread": [2.1, 0.9, 0.4]}, "notes_on_the_results": {"doubts": ["A stretch of its way has no located saddle, and a higher one may lie there.", "This is of NH₃'s binding. No bound state of the whole molecule was found."]}}}, "SiOCH": {"no_layer": "No layer was built, since by r²SCAN+rVV10 the whole molecule leaves within a second even at 100 °C, and no reaction that was found would leave a lasting product within an hour at 1 kPa and up to 400 °C."}}, "precursor_on_a_full_layer": {"Cu(111)": {"note": "These take the layer as given, though r²SCAN+rVV10 doesn't show it to stay at 400 or 550 °C.", "cell": "1.48 nm², with 234 atoms in the slab and its layer, 2×2 k-points and a cutoff of 510 eV", "whole_molecule": {"held_by": "no bond or hydrogen bond, going by distances", "shortest_distances_Å": {"its Ti to an inhibitor's H": 3.14}, "height_of_its_Ti_above_the_undisturbed_layer's_highest_heavy_atom_Å": 3.9, "bader_charge_of_the_bound_molecule_e": -0.29, "binding_energy_eV": {"r²SCAN+rVV10": -0.57, "rev-vdW-DF2": -0.51, "optB88-vdW": -0.67, "spread": "0.16 eV (28%)"}, "vibrations": "estimated", "desorption": {"log10_rate_constant_per_second": {"r²SCAN+rVV10": [12.7, "at once", "at once"], "rev-vdW-DF2": ["at once", "at once", "at once"], "optB88-vdW": [11.6, 12.8, "at once"]}}}}}, "precursor_on_a_layer_with_one_molecule_missing": {"Cu(111)": {"note": "These take the layer as given, though r²SCAN+rVV10 doesn't show it to stay at 400 or 550 °C.", "cell": "1.48 nm², with 220 atoms in the slab and its layer, 2×2 k-points and a cutoff of 510 eV", "not_searched": ["The products of scission of its Ti–Br bond didn't keep their bonds as DFT relaxed them."], "whole_molecule": {"held_by": "no bond or hydrogen bond, going by distances", "shortest_distances_Å": {"its Br to an inhibitor's H": 2.99}, "height_of_its_Ti_above_the_undisturbed_layer's_highest_heavy_atom_Å": 1.6, "bader_charge_of_the_bound_molecule_e": -0.35, "binding_energy_eV": {"r²SCAN+rVV10": -0.86, "rev-vdW-DF2": -0.71, "optB88-vdW": -0.97, "spread": "0.26 eV (30%)"}, "vibrations": "estimated", "desorption": {"log10_prefactor_per_second_at_400_C": 16.8, "log10_rate_constant_per_second": {"r²SCAN+rVV10": [9.8, 11.4, 12.4], "rev-vdW-DF2": [11.3, 12.5, "at once"], "optB88-vdW": [8.8, 10.6, 11.7], "spread": [2.5, 1.9, null]}}}}}, "comparison": {"about": "These are calculated steps on ideal slabs, and no forecast of whether or where a film grows, even where the methods agree. A rule that we built on such steps called 22 of 50 published cases of selective deposition rightly (44%), where always saying “no selectivity” gets 25. What follows comes from the same states as the rates above. The precursor's uptake is how often an empty site gains it for at least a second. Where the bound molecule stays that long, every collision is assumed to count, less any that a calculated saddle before that state turns back. Otherwise it's the collisions times the chance of its likeliest reaction that leaves its central atom there. It has a range where a product can fall back or carry that atom off, or where the whole molecule, if it ignored its neighbours, would fill most sites but leaves within a second, as the further step that uses that state up takes a second or no time. Where r²SCAN+rVV10 has a by-product leave within that second, its calculated exit is the further step, and gives no range. By our own criterion the inhibitor stays where a lone molecule takes the layer's form within 100 s at 100 Pa, and then can't return to the gas within a second. A form that loses an H to a metal, or an acidic one to a bare metallic nitride's N or a metal's adsorbed O (whose hop to the metal is assumed), stays instead unless it's over 0.2 eV uphill in free energy, with that H adsorbed or gone as H₂ at 0.1 Pa, and always where we lack the H's energy. The layer is then taken to be complete, unless heat removes one of its molecules, or takes one over the top of a scission on a metal (other than a β hydrogen's), within a second, which may only thin it, and the precursor then has no rate. Nor has it where a form that wouldn't last crosses such a top, or loses one of two fragments other than H, sooner than it returns to the gas. Otherwise, where no form stays the surface is taken to be clean, though a few molecules may still break there, and where only another form does, whose layer wasn't calculated, the precursor has no rate. A layer is full by our own cut-off on what a further molecule gains, and a missing molecule's site is as it was before the inhibitor came. Further bonds, cross-links and reactions of a molecule's leftover ligands are left out, and only a few sorts of loss were searched. A form that has given off a by-product is assumed not to return, though on a hydroxylated oxide it might, by taking a neighbouring OH's proton.", "the_inhibitor's_fate": {"Cu(111)": {"r²SCAN+rVV10": ["stays", "may decompose", "thins or decomposes"], "rev-vdW-DF2": ["stays", "thins or decomposes", "thins or decomposes"], "optB88-vdW": ["stays", "thins or decomposes", "thins or decomposes"]}, "SiOCH": {"r²SCAN+rVV10": ["reacts too slowly to stay", "reacts too slowly to stay", "reacts too slowly to stay"], "rev-vdW-DF2": ["reacts too slowly to stay", "reacts too slowly to stay", "reacts too slowly to stay"], "optB88-vdW": ["reacts too slowly to stay", "reacts too slowly to stay", "reacts too slowly to stay"], "HSE06-D3(BJ)": ["reacts too slowly to stay", "reacts too slowly to stay", "reacts too slowly to stay"], "ωB97M-V": ["reacts too slowly to stay", "reacts too slowly to stay", "reacts too slowly to stay"]}}, "log10_of_the_precursor's_uptake_on_Cu(111)_over_that_on_SiOCH": {"without the inhibitor": {"r²SCAN+rVV10": [4.0, "1.8 to 4.1", "-0.7 to 4.1"], "rev-vdW-DF2": ["0.1 to 4.6", "-2.5 to 4.6", "-4.2 to 4.5"], "optB88-vdW": ["-1.3 to 2.7", "-3.6 to 3.1", "-5.1 to 3.3"], "spread": [5.3, 5.4, 4.4]}}, "at_400_C": {"the inhibitor": "By r²SCAN+rVV10, on Cu(111) the inhibitor may decompose, and on SiOCH it reacts too slowly to stay. On Cu(111) the layer's form lasts only if the H that it loses is carried off. On Cu(111) heat breaks up a better-held molecule of the layer in very roughly 10^-2 s (C₄H₉S* → C₄H₉* + S*, +1.4 eV), though its fragments lie so high, where its path ended, that they would nearly always rejoin. What that leaves can differ from the calculated gap.", "without the inhibitor": "By r²SCAN+rVV10, on Cu(111) the precursor is taken up by reacting (TiBr₄ → TiBr₃* + Br*), at about 10^2 s⁻¹, or at about 10^4 s⁻¹ if the whole molecule, which fills most sites but leaves within a second, is used up at once. On Cu(111) that uptake is an empty site's, but most sites hold the whole molecule, and so react at about 10^1 s⁻¹. On Cu(111) that reaction may have an easier way than the one that is given, so the rate may be too low. On SiOCH the precursor is taken up by reacting (O–H* + TiBr₄ → O–TiBr₃* + HBr), at about 10^0 s⁻¹. Its calculated uptake is at least tenfold faster on Cu(111) by r²SCAN+rVV10, but left undecided between the two by rev-vdW-DF2 and optB88-vdW."}}, "run_times": {"about": "Measured hours of all the calculations that this pair draws on, most of which other records share. A card is a GPU.", "programs": ["dft", "dft", "PET-MAD-S 1.6.0", "dft-python", "simple-dftd3 1.7"], "r²SCAN+rVV10": {"core_hours": 1394.35}, "rev-vdW-DF2": {"core_hours": 154.37}, "optB88-vdW": {"core_hours": 169.49}, "HSE06-D3(BJ)": {"core_hours": 11.31, "card_hours": 0.04}, "ωB97M-V": {"core_hours": 20.2, "card_hours": 0.08}, "searches, and other runs": {"core_hours": 658.44, "card_hours": 0.18}}}